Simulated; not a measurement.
{"formula": "RbAu4In6", "space_group": "P-6m2", "property": "orbital make-up of the electronic states", "method": {"name": "r²SCAN, with Löwdin's projections of the states", "program": "our DFT code", "known_error": "In our tests on 61 crystals, our DFT code and VASP agreed within 0.05 eV on a centre and 1 point on a share nine times in ten, but another choice of orbitals often changes a share by 10 to 60% of itself, and typically moves a centre by 0.1 eV, or by 0.3 for an early metal's d and 0.7 for a metal's p."}, "notes": ["Our DFT code projects the states on free atoms' orbitals, made orthogonal by Löwdin's method, and our own script averages over energy, so counts and shares are approximate.", "A shell's centre is the mean energy of the middle 80% of its filled states, over all its element's atoms, and its marks are the means around their 10% and 90% points. Its count includes its share of the bonds, so a formally empty shell has one too.", "Energies are from the Fermi level, and states are counted down to −12 eV, or −17 for Rb 4p, In 5s and In 5p. A shell may have gaps between its marks, so its centre is a mean and needn't be a level. Weight in a distant band can pull a mark far out, and the centre too.", "Densities of states are of both spins, and are converged to about 5%, except beside narrow peaks and in dips. Those at the Fermi level are averaged over about 0.1 eV, so beside a steep edge they take in its tail.", "The empty d shell of Rb isn't projected on, though those of Ca, Sr and Ba are. So the other atoms' figures take in part of that weight, and can read up to about a fifth higher than they would beside one of those three.", "The rest of the states lies in shells that aren't named, such as most elements' outer s, or in no orbital, as between the atoms. Most metals' empty p shells aren't projected on, so their neighbours' counts and shares take in part of that weight.", "These states are calculated without spin–orbit coupling, which would split Au 5d, In 5p and Rb 4p."], "structure": {"cell": {"a": 8.13, "c": 4.536}, "sites": [["Rb", "1a", 0, 0, 0], ["Au", "1c", "1/3", "2/3", 0], ["Au", "3k", 0.7944, 0.2056, 0.5], ["In", "3j", 0.535, 0.465, 0], ["In", "3k", 0.1974, 0.8026, 0.5]], "relaxed_in": "r²SCAN", "starting_structure": "a measured one from the Crystallography Open Database"}, "values": {"filled_shells": {"Rb 4p": {"electrons_per_atom": 6.0, "centre_eV": -12.0, "lower_mark_eV": -12.1, "upper_mark_eV": -11.7}, "Au 5d": {"electrons_per_atom": 9.6, "centre_eV": -4.93, "lower_mark_eV": -6.0, "upper_mark_eV": -3.7}, "In 5s": {"electrons_per_atom": 1.3, "centre_eV": -5.24, "lower_mark_eV": -8.7, "upper_mark_eV": -1.1}, "In 5p": {"electrons_per_atom": 2.0, "centre_eV": -3.6, "lower_mark_eV": -7.8, "upper_mark_eV": -0.6}}, "states_at_the_fermi_level_per_eV_per_atom": 0.32, "mean_states_per_eV_per_atom_in_ranges_from_the_fermi_level": {"−1.5 to 0 eV": 0.35, "−0.3 to 0 eV": 0.27, "0 to 0.3 eV": 0.33, "0 to 1.5 eV": 0.3}, "shares_at_the_fermi_level_percent": {"In 5p": 59, "In 5s": 18, "Au 5d": 8, "the rest": 15}, "states_at_the_fermi_level_per_eV_per_atom_of_its_element": {"Au 5d": 0.073, "In 5s": 0.11, "In 5p": 0.34}}, "ground_state": {"method": "r²SCAN", "program": "our DFT code", "energy_above_hull_meV_per_atom": 4, "magnetic_order": "none"}, "notes_on_the_results": {"notes": ["Within 1.5 eV of the Fermi level the density of states, per eV and atom and averaged over about 0.1 eV, is highest (0.39) at −1.40 eV. Within 1.5 eV of the Fermi level it is lowest (0.26) at −0.25 eV."]}, "run_times": {"this_property": ["Our DFT code, r²SCAN single point with density of states (11 atoms, 200 k-points, 1,500-point k-mesh for the density of states): 29 s on 16 vCPUs (AMD EPYC)."]}}